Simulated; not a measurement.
{"formula": "Sc4FePt", "space_group": "C2/c", "property": "magnetic ground state among collinear orders", "method": {"name": "r²SCAN", "program": "dft", "known_error": "On metals of V to Ni other than oxides and halides in our tests, it told rightly whether a magnet has a net moment or is an antiferromagnet in 82 of 96, made strong magnets' net moments 14% too large on average, and gave moments to 13 of 22 that have no magnetic order. Its competing phases and elements may have used any of our builds. Put on one zero, their energies agreed within 0.13 meV per atom in nine of ten, but about one magnetic run in fifty ended in another state."}, "notes": ["The moments are spins alone, and a site's is that within a sphere whose radius is about 0.4 of its atom's shortest bond.", "A label such as Sc1 counts that element's sites, in the structure's order.", "The values with spin–orbit coupling rest on a further run, with no atom moved and the spins started along c. All the others leave it out.", "r²SCAN puts the magnetic metals Cr, Fe and Co too low in energy beside many of their compounds, so one that has been made can seem unstable, most of all where that element is among its competing phases.", "Plain r²SCAN's moments in the antiferromagnetic metals that we tested were about right where the measured ones are large, but 1 to 2 μB too high where those are about 2 μB or less. Plain r²SCAN also gives moments, small or large, to many metals that have no magnetic order."], "caution": "Some of these results are doubtful; see the notes after them.", "structure": {"cell": {"a": 8.224, "b": 12.221, "c": 5.585, "beta": 119.92}, "sites": [["Sc", "8f", 0.1249, 0.1755, 0.0944], ["Sc", "8f", 0.2024, 0.4357, 0.2895], ["Fe", "4e", 0, 1.0011, 0.25], ["Pt", "4e", 0, 0.638, 0.25]], "relaxed_in": "r²SCAN", "starting_structure": "a calculated one from the Alexandria database"}, "values": {"magnetic_order": "antiferromagnetic", "kind_of_order_is_decided_in_this_method": true, "net_moment_μB_per_formula_unit": 0.0, "site_moments_μB": {"Sc1": [0.31, -0.31], "Sc2": [0.28, -0.28], "Fe": [1.92, -1.92]}, "with_spin_orbit": {"sizes_of_spin_moments_μB": {"Sc": 0.29, "Fe": 1.91}}, "without_it_on_the_same_k_points": {"sizes_of_spin_moments_μB": {"Sc": 0.3, "Fe": 1.92}}, "list_of_orders": [{"order": "the ground state's order (spins opposed in none of the Fe–Fe pairs at 2.79 Å, all at 7.10 Å and none at 7.28 Å)", "energy_meV_per_magnetic_atom": -17.3}, {"order": "parallel spins on Fe", "energy_meV_per_magnetic_atom": 0}, {"order": "spins opposed in none of the Fe–Fe pairs at 2.79 Å, half at 7.10 Å and all at 7.28 Å", "energy_meV_per_magnetic_atom": 15.0}, {"order": "spins opposed in half of the Fe–Fe pairs at 2.79 Å, half at 7.10 Å and none at 7.28 Å", "energy_meV_per_magnetic_atom": 85}, {"order": "spins opposed in all of the Fe–Fe pairs at 2.79 Å, none at 7.10 Å and none at 7.28 Å", "energy_meV_per_magnetic_atom": 124}]}, "ground_state": {"method": "r²SCAN", "program": "dft", "energy_above_hull_meV_per_atom": 107}, "notes_on_the_results": {"notes": ["By their coarse meshes of k-points, the list's energies can be several meV off.", "Spins are parallel out to 5.58 Å, and opposed in all of the Fe–Fe pairs at 7.09 Å and in all at 7.14 Å. The spins form alternating (010) layers, 6.1 Å apart.", "This is the lowest state found from 17 collinear starts. The list's distances and energies, per Fe, are from rougher runs with fewer k-points, on the structure relaxed from parallel spins. With the two compared states relaxed and with the full k-points, this state lies 19.1 meV per Fe below the state whose large Fe spins are parallel. The list leaves out further states, from +95 up."]}}